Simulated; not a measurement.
{"formula": "Cu2ZnSiTe2S2", "space_group": "Fmm2", "property": "relaxed structure and formation energy", "method": {"name": "r²SCAN", "program": "dft", "known_error": "On compounds other than oxides and halides in our tests, it missed measured formation enthalpies by 0.06 eV per atom and volumes by 1.6% on average. Its competing phases and elements may have used any of our builds. Put on one zero, their energies agreed within 0.13 meV per atom in nine of ten, but about one magnetic run in fifty ended in another state."}, "notes": ["A learned potential took the relaxation's first steps, and DFT finished it. No distortion of lower symmetry was looked for, except any that an order of spins or orbitals brings, so the crystal may be unstable against one.", "The values with spin–orbit coupling rest on a further run, with no atom moved. All the others leave it out.", "The hull is built from a list of measured and predicted phases of these elements, in the same method. Most of those were relaxed by a learned potential and then loosely by DFT, which in a few left the potential's cell as it was.", "In our tests the cohesive energies of 22 transition metals missed by 0.4 eV per atom on average, and a compound carries its elements' errors in proportion.", "The formation energy is relative to fcc Cu, hcp Zn, diamond Si, trigonal Te and orthorhombic S₈.", "Our list of phases has no other structure of this formula, so none was compared.", "r²SCAN puts Cu's and Ag's filled d levels too high, so such a compound's gap is typically 0.6 to 1.1 eV too narrow, and can close."], "caution": "Some of these results are doubtful; see the notes after them.", "structure": {"cell": {"a": 7.853, "b": 8.047, "c": 11.154}, "sites": [["Cu", "8b", 0.25, 0.25, 0], ["Zn", "4a", 0, 0, 0.2111], ["Si", "4a", 0, 0, 0.7118], ["Te", "8c", 0, 0.2424, 0.852], ["S", "8d", 0.2293, 0, 0.5991]], "relaxed_in": "r²SCAN", "before_relaxation": {"source": "a calculated one from the Open Quantum Materials Database", "space_group": "Fmm2", "cell": {"a": 7.896, "b": 8.094, "c": 11.225}, "sites": [["Cu", "8b", 0.25, 0.25, 0], ["Zn", "4a", 0, 0, 0.2113], ["Si", "4a", 0, 0, 0.7116], ["Te", "8c", 0, 0.2419, 0.852], ["S", "8d", 0.2292, 0, 0.5985]]}}, "values": {"formation_energy_eV_per_atom": -0.382, "energy_above_hull_meV_per_atom": 81, "cohesive_energy_eV_per_atom": 3.43, "band_gap_eV": 0.42, "gap_is_direct": true, "least_direct_gap_eV": 0.42, "density_g_per_cm3": 5.09, "volume_Å3_per_atom": 22.03, "magnetic_order": "none", "formation_energy_with_spin_orbit_eV_per_atom": -0.378, "band_gap_with_spin_orbit_eV": 0.42, "least_direct_gap_with_spin_orbit_eV": 0.42, "dimensions_of_bonding": 3, "is_polar": true, "nearest_neighbours_Å": {"Si–S": 2.2, "Cu–S": 2.3, "Zn–S": 2.47, "Si–Te": 2.5}, "neighbours": {"Cu": "2 S at 2.30 Å (123° apart) and 2 Te at 2.57 Å [CuS₂Te₂ tetrahedron, angles 100 to 123°]", "Zn": "2 S at 2.47 Å and 2 Te at 2.60 Å [ZnS₂Te₂ tetrahedron, angles 106 to 119°]", "Si": "2 S at 2.20 Å (110° apart) and 2 Te at 2.50 Å [SiS₂Te₂ tetrahedron, angles 103 to 111°]", "Te": "1 Si at 2.50 Å, 2 Cu at 2.57 Å and 1 Zn at 2.60 Å", "S": "1 Si at 2.20 Å, 2 Cu at 2.30 Å and 1 Zn at 2.47 Å"}, "shortest_distances_of_other_pairs_Å": {"Cu–Zn": 3.67, "Cu–Si": 3.67, "Cu–Cu": 3.93, "Zn–Si": 3.93}, "lowest_mixture_of_other_formulas": [{"formula": "Cu2ZnSiS4", "space_group": "Pc", "share_of_atoms": 0.391, "formation_energy_eV_per_atom": -0.68, "structure_is_from": "the Materials Project"}, {"formula": "Cu3SiTe4", "space_group": "I-42m", "share_of_atoms": 0.348, "formation_energy_eV_per_atom": -0.135, "structure_is_from": "Alexandria"}, {"formula": "ZnTe", "space_group": "F-43m", "share_of_atoms": 0.152, "formation_energy_eV_per_atom": -0.568, "structure_is_from": "the Materials Project"}, {"formula": "SiS2", "space_group": "Ibam", "share_of_atoms": 0.082, "formation_energy_eV_per_atom": -0.759, "structure_is_from": "the Materials Project"}, {"formula": "Cu4Si", "space_group": "P2_13", "share_of_atoms": 0.027, "formation_energy_eV_per_atom": -0.081, "structure_is_from": "our own calculations"}], "energy_above_that_mixture_meV_per_atom": 81}, "notes_on_the_results": {"notes": ["With a gap as narrow as this crystal's, r²SCAN can put the wrong valley lowest, as it does in Ge.", "Through its 2 Te and 2 S, Cu shares corners with 4 Cu (Cu–Te/S–Cu 100 to 122°), 4 Zn and 4 Si. Through its 2 Te and 2 S, Zn shares corners with 8 Cu and 4 Si. Through its 2 Te and 2 S, Si shares corners with 8 Cu and 4 Zn.", "No moments survive from a start with parallel spins.", "The band gap is direct, at the zone-boundary point k = (1, 0, 0). Here k is in the reciprocal axes of the conventional cell.", "Spin–orbit coupling changes the gap by at most a third, and on average narrows the direct gaps by under a third of the least one, so the bands are taken not to be inverted by it."]}, "run_times": {"relaxation_and_ground_state": ["The learned potential PET-MAD, first guess at the structure, which DFT may not use (8 atoms): 11 s on 4 vCPUs (Intel Xeon).", "r²SCAN single point, 4 runs (8 atoms): from 9 s (75 k-points) to 24 s (256 k-points) on 4 vCPUs (AMD EPYC), summing to 75 s.", "r²SCAN relaxation (8 atoms, 128 k-points, 6 steps): 32 s on 4 vCPUs (AMD EPYC).", "r²SCAN single point with band energies, 2 runs (8 atoms, 128 k-points): 14 s (bands at 4 k-points) and 38 s (bands at 138 k-points) on 4 vCPUs (AMD EPYC).", "r²SCAN+SOC single point with band energies (8 atoms, 75 k-points, bands at 8 k-points): 30 s on 4 vCPUs (AMD EPYC).", "r²SCAN+SOC single point with band energies (8 atoms, 75 k-points, with a search for the band edges over many further k-points): 22 s on 16 vCPUs (AMD EPYC).", "Together these used 19 vCPU-minutes."]}}